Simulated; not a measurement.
{"material": "amorphous Co₇₆Si₁₃Sc₁₁", "nominal_atomic_percent": {"Co": 76.0, "Sc": 11.0, "Si": 13.0}, "how_its_cells_were_made": "The learned potential PET-OMat-S 1.0 cooled 4 melts of about 100 atoms (starting temperature 1800 to 2100 K) at 20 to 65 K/ps, with its pressure corrected to DFT's, to 45% of their starting temperature, and then to 300 K in a few ps. VASP, in r²SCAN at one k-point, with collinear spin from a ferromagnetic start, then relaxed each glass's atoms and volume at 0 K. So fast a quench leaves more disorder than a real glass has, and the composition may really crystallise or unmix.", "cell": "Number 1 of 4. One cell's values scatter about the glass's.", "atoms_in_the_cell": {"Co": 75, "Sc": 11, "Si": 13}, "structure": {"method": "A learned potential's quench, relaxed in r²SCAN by VASP.", "cubic_cell_side_angstrom": 10.652, "positions_angstrom": {"Co": [[8.92, 2.21, 1.59], [10.04, 0.28, 7.44], [0.41, 2.04, 0.53], [3.0, 5.7, 1.92], [5.66, 8.0, 4.45], [5.76, 3.83, 3.8], [3.6, 9.76, 1.02], [3.87, 5.46, 10.28], [3.93, 1.32, 8.16], [2.53, 1.22, 10.23], [4.82, 7.43, 1.91], [8.51, 8.64, 0.73], [0.02, 4.1, 7.4], [3.23, 1.17, 5.75], [3.36, 5.44, 6.48], [2.41, 3.1, 6.93], [8.81, 7.75, 7.09], [9.3, 3.44, 5.56], [2.96, 0.27, 3.3], [4.51, 1.24, 1.63], [7.72, 2.37, 3.54], [3.37, 9.56, 7.06], [2.05, 3.69, 0.36], [1.43, 10.39, 1.2], [9.43, 1.02, 4.85], [5.51, 9.86, 8.39], [6.87, 6.66, 6.14], [1.55, 4.14, 2.89], [0.5, 1.97, 6.22], [10.3, 4.01, 9.8], [4.8, 7.74, 6.75], [10.63, 6.16, 8.72], [8.08, 3.67, 10.57], [2.88, 7.66, 0.39], [9.18, 1.7, 9.83], [8.0, 4.51, 2.33], [5.21, 5.85, 8.2], [3.82, 3.42, 2.44], [10.02, 5.37, 3.85], [1.98, 6.0, 4.29], [6.69, 7.69, 8.42], [4.26, 3.78, 8.3], [8.93, 6.8, 2.36], [5.12, 9.76, 2.71], [0.47, 0.09, 9.57], [2.64, 6.98, 8.44], [5.57, 4.85, 5.97], [7.05, 2.62, 5.74], [4.26, 2.84, 10.49], [6.62, 6.22, 3.3], [0.9, 2.37, 8.81], [7.02, 8.42, 2.44], [0.22, 0.87, 2.82], [5.55, 0.52, 6.44], [3.4, 3.76, 4.73], [6.81, 9.09, 6.44], [9.5, 5.99, 0.24], [5.26, 5.04, 1.69], [1.72, 2.13, 4.18], [5.77, 9.09, 0.13], [10.11, 2.97, 3.5], [2.04, 4.63, 8.68], [8.29, 7.59, 4.57], [9.52, 5.82, 6.1], [1.81, 0.55, 7.74], [0.25, 7.58, 4.99], [5.08, 1.57, 3.96], [0.95, 4.16, 5.25], [10.31, 4.3, 1.54], [1.15, 6.0, 6.7], [0.73, 6.49, 2.18], [9.03, 2.42, 7.7], [4.32, 5.94, 4.0], [2.84, 9.55, 9.4], [6.23, 2.95, 1.57]], "Sc": [[7.04, 0.45, 1.21], [6.5, 2.08, 8.64], [7.95, 5.01, 8.07], [8.15, 9.96, 9.08], [2.63, 8.28, 3.05], [0.38, 8.31, 0.14], [0.63, 8.59, 7.73], [9.93, 9.12, 3.0], [1.3, 10.2, 5.19], [6.83, 6.62, 0.31], [7.13, 10.42, 4.21]], "Si": [[2.56, 7.65, 5.9], [5.89, 4.34, 10.01], [1.41, 5.84, 10.59], [4.83, 2.7, 6.29], [9.33, 9.44, 5.67], [7.86, 0.68, 6.63], [8.84, 7.44, 9.32], [4.33, 9.9, 4.91], [4.55, 7.79, 9.34], [9.72, 0.04, 0.79], [4.76, 0.48, 10.14], [2.25, 1.88, 1.85], [7.7, 4.83, 4.83]]}}, "density": {"method": "The volume that VASP's r²SCAN gave after the learned potential's quench.", "known_error": "Against 31 measured amorphous metals it was 3% high on average, and its root-mean-square error in a change was 9%.", "g_per_cm3": 7.25}}